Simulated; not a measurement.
{"formula": "Tl3BBr6", "space_group": "Cmc2_1", "property": "Bader charges", "method": {"name": "r²SCAN+rVV10, with Bader's analysis of the density", "program": "our DFT code", "known_error": "In our tests on over 100 crystals, our DFT code's and VASP's mean charges of an element differed by 0.01 e in the median, and by about 0.3 e at most, in perchlorates, where our DFT code's match a calculation with all the electrons."}, "notes": ["Sites are numbered by element in the order of the structure's list, and are given only where an element's atoms differ by 0.05 e or more.", "A Bader charge is not an oxidation state: in a salt it's usually smaller, and in an alloy it also counts how the atoms share the space.", "Our own script averages the atoms' charges, and gives any maximum of the density on a bond between two like atoms of a non-metal or metalloid to those atoms.", "The values leave out spin–orbit coupling.", "The remaining notes are on the crystal's structure and ground state.", "Without spin–orbit coupling, the gap in r²SCAN+rVV10 of a halide of Tl or Pb is typically about 10% too narrow.", "With spin–orbit coupling a gap in r²SCAN+rVV10 is usually too narrow, so it needn't be nearer the real one than the gap without."], "caution": "The crystal's structure or ground state is in some doubt; see the notes after the results.", "structure": {"cell": {"a": 10.984, "b": 15.825, "c": 7.772}, "sites": [["Tl", "4a", 0, 0.1062, 0], ["Tl", "8b", 0.1704, 0.4023, 0.0181], ["B", "4a", 0, 0.2943, 0.5742], ["Br", "4a", 0, 0.26, 0.3258], ["Br", "4a", 0, 0.4229, 0.595], ["Br", "8b", 0.152, 0.2502, 0.6921], ["Br", "8b", 0.1727, 0.0056, 0.267]], "relaxed_in": "r²SCAN+rVV10", "starting_structure": "a calculated one from the Alexandria database"}, "values": {"mean_charges_e": {"Tl": 0.68, "B": 1.51, "Br": -0.59}, "charges_of_unlike_sites_e": {"Br1": -0.59, "Br2": -0.58, "Br3": -0.56, "Br4": -0.62}, "mean_basin_volumes_Å3": {"Tl": 33.4, "B": 4.5, "Br": 37.9}}, "ground_state": {"method": "r²SCAN+rVV10", "program": "our DFT code", "energy_above_hull_meV_per_atom": 58, "magnetic_order": "none"}, "notes_on_the_results": {"notes": ["The remaining notes are on the crystal's structure and ground state.", "The crystal's relaxation moved far from the starting structure.", "The crystal's strongest bonds, judged by their lengths, formed chains before its relaxation, and now form a three-dimensional network."]}, "run_times": {"this_property": ["Our DFT code, r²SCAN+rVV10 single point with Bader charges (20 atoms, 75 k-points): 15 s on 16 vCPUs (AMD EPYC)."]}}